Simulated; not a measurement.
{"formula": "La4Si2O7Se3", "space_group": "I4_1/amd", "property": "point defect", "of": {"defect": "O vacancy", "site": ["O", "16h", 0, 0.0274, 0.1698]}, "method": {"name": "r²SCAN supercell at one k-point, searched from several starting structures in PBEsol, corrected for its size, and set against HSE06's band edges", "program": "VASP 6.6.1, with our DFT code for the band edges and the permittivity, and pydefect 0.10.1 for the correction", "known_error": "Seven anion vacancies' levels were 0.6 eV from measured ones on average; formation energies were 0.5 eV off for Schottky and Frenkel pairs, nearly all in halides, and a like calculation of neutral oxygen vacancies was 0.8 eV off."}, "notes": ["The remaining notes are on the crystal's structure and ground state.", "The gap in r²SCAN is typically 20 to 30% too narrow, by our tests."], "caution": "Some of these results are doubtful; see the notes after them.", "structure": {"origin_choice": 2, "cell": {"a": 12.307, "c": 14.75}, "sites": [["La", "16g", 0.1719, 0.4219, 0.875], ["La", "16h", 0, 0.0094, 0.3343], ["Si", "16h", 0, 0.1266, 0.0944], ["O", "8e", 0, 0.25, 0.1376], ["O", "16h", 0, 0.0274, 0.1698], ["O", "32i", 0.1155, 0.1098, 0.0421], ["Se", "4a", 0, 0.75, 0.125], ["Se", "4b", 0, 0.25, 0.375], ["Se", "16f", 0.3529, 0, 0]], "relaxed_in": "r²SCAN", "starting_structure": "a calculated one from the Materials Project"}, "values": {"host_band_gap_eV": 3.33, "stable_charges": [2, 0], "further_charges_may_be_stable": true, "transition_levels": [{"charges": "+2/0", "above_valence_band_eV": 1.35, "below_conduction_band_eV": 1.98}], "formation_energy_with_fermi_level_at_valence_band_top_eV": {"+2": -1.15, "+1": 0.6, "0": 1.54}, "formation_energy_with_fermi_level_in_mid_gap_eV": 1.54, "growth_for_these_energies": {"favours_the_defect": "most", "chemical_potentials_from_elements_at_0_K_eV": {"O": -4.63}, "in_equilibrium_with": ["elemental Si", "solid La₂Se₃ (structure by analogy)", "solid La₂SiO₄Se from the Materials Project"]}, "opposite_growth": {"chemical_potentials_from_elements_at_0_K_eV": {"O": -3.04}, "in_equilibrium_with": ["solid SiO₂ from the Materials Project", "solid La₂SiO₄Se from the Materials Project", "solid LaSe₂ from the Materials Project"], "adds_to_formation_energy_eV": 1.59}, "capture_of_a_carrier": {"charge_before": 1, "captures": "hole", "zero_phonon_line_eV": 1.75, "relaxation_energy_eV": 0.6, "mean_phonon_energy_meV": 36, "huang_rhys_factor": 17.0, "classical_barrier_to_nonradiative_capture_eV": 0.54, "emission_peak_if_radiative_eV": 1.15, "emission_width_at_300_K_eV": 0.45}}, "ground_state": {"method": "r²SCAN", "program": "our DFT code", "energy_above_hull_meV_per_atom": 0, "magnetic_order": "none"}, "notes_on_the_results": {"notes": ["Charges from +2 to 0 were calculated, in a supercell of 64 atoms whose images lie 11.4 Å apart. There, at one mean-value k-point, away from Γ, VASP relaxed eight defect structures with PBEsol, and then, with r²SCAN, the best at each charge that the defect held. A relaxation stops, often at its first step in the second functional, once it is predicted to gain under 4 meV more in the first or 8 meV in the second, and that gain is counted. One that runs out of steps may have up to 50 meV left. The size correction (after Kumagai and Oba) uses a static permittivity of 17.6 to 18.1 by axis. Of three sites it is on the one that is lowest at a charge of +2, by 0.28 and 2.33 eV in PBEsol. Its other charges were started only there, and on another site its levels may differ.", "Aligned by the mean electrostatic potential, HSE06's valence-band top lies 0.29 eV below r²SCAN's, and its conduction-band bottom 0.32 eV above r²SCAN's, whose gap is 2.73 eV with the supercell's settings. Unless it is said below, a deep level stays put while those edges move, so its depth changes by that edge's shift.", "The level (+2/0) takes more than one electron at once (negative U), and there the charge +1 lies 0.40 eV higher.", "At a charge of +2, its nearest Si (at first 1.65 Å away) moves about 0.9 Å outwards. At a charge of 0, its nearest Si (at first 1.65 Å away) moves about 0.2 Å inwards.", "At a charge of +1 the defect can capture a hole from the valence-band top, which frees 1.75 eV. The atoms then move, by 3.2 amu^½ Å in mass-weighted distance, and give 0.60 eV to phonons, so the emission peaks at 1.15 eV. Of that relaxation, 0.26 eV is the correction for the cell's size, mostly for the ions' polarisation beyond it. The motion and its forces are only those within the cell. By the forces that set off that motion, the phonons' mean energy is 36 meV, and so the Huang–Rhys factor is 17. That makes the band 0.35 eV wide at half its height in the cold, and 0.45 eV at 300 K. The two states' parabolas cross 0.54 eV up, which is the classical barrier to capture without light. Any error in HSE06's gap passes into these energies. This capture is at the level (+2/+1), 1.75 eV above the valence-band top and 1.58 eV below the conduction-band bottom. That isn't among the levels above, since the state at a charge of +1 misses being stable by 0.40 eV where it comes nearest. In that state, with one unpaired electron and 87% of the atoms' spin on three La, its nearest Si (at first 1.65 Å away) moves about 0.9 Å outwards. Stiff modes rule the phonons' mean energy, so the Huang–Rhys factor is a lower bound. The hole is taken from its band's edge, though by this method it first traps itself in this crystal, by 0.52 eV, which would lower the zero-phonon line by as much. In our tests in GaN, this method's emission peaks were 0.15 to 0.9 eV too low.", "Much of the conduction-band bottom lies on La, whose 4f levels r²SCAN misplaces, so the defect's levels are less sure than usual. No run was made at a negative charge, since the search stops where PBEsol shows no level of the defect's own for more electrons, so such a state isn't ruled out.", "O₂ is taken as no richer than at 1000 K and 1 bar, and all else is at 0 K. With the Fermi level less than 0.57 eV above the valence-band top its energy is below zero, so it would form until it had pushed the Fermi level back.", "HSE06 often makes so wide a gap too narrow, by a few tenths of an eV or, in the widest, by over 2 eV, so levels may lie further from one edge or both than is given, and one just inside the true gap may be missed. The edges' error also passes into the formation energies of charged states, and of those with a shallow or localised carrier."]}, "run_times": {"this_property": ["Our DFT code, r²SCAN single point (64 atoms, 2×2×2 k-mesh): 23 s on 4 vCPUs (AMD EPYC).", "Our DFT code, HSE06 single point with band energies (64 atoms, 2×2×2 k-mesh, bands at 1 k-point): 14 min on 32 vCPUs (AMD EPYC).", "Our DFT code, r²SCAN single point with band energies (64 atoms, 16 k-points, bands at 4 k-points): 23 s on 16 vCPUs (AMD EPYC).", "Our DFT code, r²SCAN DFPT Γ-point phonons, permittivity and Born charges with their ground state (64 atoms, 16 k-points, further k-points of its own for the field's response): 5.2 min on 16 vCPUs (AMD EPYC).", "pydefect, finite-size charge corrections, 10 runs: 2 to 3 s each on 4 vCPUs (AMD EPYC), summing to 24 s.", "Its runs, timed or not, include those on the perfect crystal, and any on an element, but not those behind its hull of competing phases."]}}